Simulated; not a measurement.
{"formula": "Hf3VRu2", "space_group": "P4/mmm", "property": "orbital make-up of the electronic states", "method": {"name": "r²SCAN, with Löwdin's projections of the states", "program": "our DFT code", "known_error": "In our tests on 61 crystals, our DFT code and VASP agreed within 0.05 eV on a centre and 1 point on a share nine times in ten, but another choice of orbitals often changes a share by 10 to 60% of itself, and typically moves a centre by 0.1 eV, or by 0.3 for an early metal's d and 0.7 for a metal's p."}, "notes": ["Our DFT code projects the states on free atoms' orbitals, made orthogonal by Löwdin's method, and our own script averages over energy, so counts and shares are approximate.", "A shell's centre is the mean energy of the middle 80% of its filled states, over all its element's atoms, and its marks are the means around their 10% and 90% points. Its count includes its share of the bonds, so a formally empty shell has one too.", "Energies are from the Fermi level, and states are counted down to −12 eV, or −17 for Hf 5d and V 3d. A shell may have gaps between its marks, so its centre is a mean and needn't be a level. Weight in a distant band can pull a mark far out, and the centre too.", "Densities of states are of both spins, and are converged to about 5%, except beside narrow peaks and in dips. Those at the Fermi level are averaged over about 0.1 eV, so beside a steep edge they take in its tail.", "The rest of the states lies in shells that aren't named, such as most elements' outer s, or in no orbital, as between the atoms. Most metals' empty p shells aren't projected on, so their neighbours' counts and shares take in part of that weight.", "These states are calculated without spin–orbit coupling, which would split Hf 5d.", "The remaining notes are on the crystal's structure and ground state.", "r²SCAN can give a metal moments that are too large, or that the real one lacks, and can choose the wrong order."], "values": {"filled_shells": {"Hf 5d": {"electrons_per_atom": 2.9, "centre_eV": -2.71, "lower_mark_eV": -4.5, "upper_mark_eV": -1.0}, "V 3d": {"electrons_per_atom": 3.8, "centre_eV": -1.84, "lower_mark_eV": -3.2, "upper_mark_eV": -1.1}, "Ru 4d": {"electrons_per_atom": 7.4, "centre_eV": -2.9, "lower_mark_eV": -4.4, "upper_mark_eV": -1.6}}, "states_at_the_fermi_level_per_eV_per_atom": 0.23, "mean_states_per_eV_per_atom_in_ranges_from_the_fermi_level": {"−1.5 to 0 eV": 0.54, "−0.3 to 0 eV": 0.21, "0 to 0.3 eV": 0.54, "0 to 1.5 eV": 0.87}, "shares_at_the_fermi_level_percent": {"Hf 5d": 48, "Ru 4d": 19, "V 3d": 14, "the rest": 19}, "states_at_the_fermi_level_per_eV_per_atom_of_its_element": {"Hf 5d": 0.22, "V 3d": 0.19, "Ru 4d": 0.13}}, "structure": {"cell": {"a": 3.259, "c": 9.858}, "sites": [["Hf", "1a", 0, 0, 0], ["Hf", "2g", 0, 0, 0.3252], ["V", "1d", 0.5, 0.5, 0.5], ["Ru", "2h", 0.5, 0.5, 0.1638]], "relaxed_in": "r²SCAN", "starting_structure": "a calculated one from the Alexandria database"}, "ground_state": {"method": "r²SCAN", "program": "our DFT code", "energy_above_hull_meV_per_atom": 0, "magnetic_order": "antiferromagnetic"}, "notes_on_the_results": {"notes": ["Within 1.5 eV of the Fermi level the density of states, per eV and atom and averaged over about 0.1 eV, is highest (1.30) at the lower end of that range. Within 1.5 eV of the Fermi level it is lowest (0.20) at −0.10 eV."]}, "run_times": {"this_property": ["Our DFT code, r²SCAN single point with density of states (12 atoms, 8×8×8 k-mesh, 15×15×15 k-mesh for the density of states, spin-polarised): 1.7 min on 16 vCPUs (Intel Xeon)."]}}